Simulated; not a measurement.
{"formula": "Ba4Mn2O7", "space_group": "Cmce", "property": "band gap", "method": {"name": "HSE06, without phonons or spin–orbit coupling", "program": "dft", "known_error": "In our tests on 44 magnetic insulators of 3d metals, HSE06 missed the measured gap, mostly an edge of absorption, by 0.7 eV on average, and was usually too wide."}, "notes": ["HSE06's band edges were sought on its k-mesh, at points where the ground state's bands lie at or near their edges, and where its own levels pointed to a narrower gap. So a place that symmetry doesn't fix is usually taken from those bands, and is only rough.", "Excitations within a partly filled d shell can absorb light far below this gap.", "Coordinates of k are in the reciprocal axes of the conventional cell.", "The remaining notes are on the crystal's structure and ground state.", "r²SCAN+U can choose the wrong magnetic order, or give one to a crystal that really has none."], "values": {"band_gap_eV": 3.18, "gap_type": "indirect, but nearly direct", "valence_top_at": "near k = (0.5, 0, 0.5)", "conduction_bottom_at": "zone-boundary point k = (1, 0, 0)", "least_direct_gap_eV": 3.2, "least_direct_gap_at": "zone-boundary point k = (1, 0, 0)", "sizes_of_the_largest_moments_within_atomic_spheres_μB": {"Mn": 3.23}}, "structure": {"cell": {"a": 13.134, "b": 5.714, "c": 11.303}, "sites": [["Ba", "16g", 0.1457, 0.2384, 0.1271], ["Mn", "8f", 0, 0.2398, 0.8714], ["O", "4a", 0, 0, 0], ["O", "8f", 0, 0.0011, 0.2672], ["O", "16g", 0.148, 0.2354, 0.384]], "relaxed_in": "r²SCAN+U (U = 1.7 eV on Mn)", "starting_structure": "a guess, made by putting other elements into another crystal's structure, and relaxing or resizing it with learned potentials"}, "ground_state": {"method": "r²SCAN+U", "program": "dft", "energy_above_hull_meV_per_atom": 0, "band_gap_eV": 2.27, "magnetic_order": "antiferromagnetic"}, "run_times": {"this_property": ["HSE06 single point with band energies (26 atoms, 24 k-points, bands at 6 k-points, spin-polarised): 2.3 min on 16 vCPUs (AMD EPYC)."]}}